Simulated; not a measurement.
{"formula": "CaLa2Ni4Al2", "space_group": "C2/m", "property": "plasma frequency and Fermi velocity", "method": {"name": "r²SCAN", "program": "The DFT code and BoltzTraP2 26.3.1", "known_error": "In our tests on 28 metals, its plasma frequencies missed the measured ones by 13% in the median and were mostly too high, most of all in the magnets Fe and FeSn, at 1.7 and 2.6 times the measured."}, "notes": ["BoltzTraP2 interpolated the bands from 907 irreducible k-points. The sums over the Fermi surface are at 300 K, without spin–orbit coupling. The plasma frequency is Drude's, unscreened. All electrons are taken to have one mean free path λ, which isn't calculated. Correlations that make electrons heavier are left out."], "values": {"plasma_frequency_eV": 3.21, "rms_fermi_velocity_1e5_m_per_s": 3.69, "resistivity_times_mean_free_path_1e-16_ohm_m2": 18.6, "lowest_plasma_frequency_eV": 2.56, "highest_plasma_frequency_eV": 4.04, "resistivity_times_mean_free_path_along_best_axis_1e-16_ohm_m2": 12.7, "resistivity_times_mean_free_path_along_worst_axis_1e-16_ohm_m2": 26.2}, "structure": {"cell": {"a": 10.403, "b": 4.164, "c": 8.23, "beta": 98.78}, "sites": [["Ca", "2a", 0, 0, 0], ["La", "4i", 0.3806, 0, 0.6236], ["Ni", "4i", 0.0909, 0, 0.6396], ["Ni", "4i", 0.2543, 0, 0.911], ["Al", "4i", 0.3202, 0, 0.2055]], "relaxed_in": "r²SCAN", "starting_structure": "a calculated one from the Open Quantum Materials Database"}, "ground_state": {"method": "r²SCAN", "program": "dft", "energy_above_hull_meV_per_atom": 30, "magnetic_order": "none"}, "notes_on_the_results": {"notes": ["The plasma frequency is 4.04 eV along b, 2.85 at 21° from [101] and 2.56 at 7° from [10−1], with a root mean square of 3.21. On their own k-mesh, these sums have 0.57 states per eV and atom at the Fermi level.", "The resistivity times λ is 12.7 × 10⁻¹⁶ Ω m² along b, 22.5 at 9° from [101] and 26.2 at 4° from [10−1], with a harmonic mean of 18.6."]}, "run_times": {"this_property": ["r²SCAN single point with band energies, 5 runs (9 atoms, 288 k-points): from 12 s (bands at 128 k-points) to 22 s (bands at 907 k-points) on 16 vCPUs (AMD EPYC), summing to 79 s.", "BoltzTraP2, band interpolation and Boltzmann transport, 3 runs (9 atoms, 6 bands): from 4 s (128 irreducible k-points) to 8 s (907 irreducible k-points) on 4 vCPUs (AMD EPYC), summing to 17 s.", "Together these used 22 vCPU-minutes."]}}